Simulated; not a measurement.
{"formula": "CsRbAuAs", "space_group": "P2_1/m", "property": "effective masses", "method": {"name": "r²SCAN+rVV10 without spin–orbit coupling or phonons, as the bare bands' conductivity masses, averaged over each edge's carriers at 300 K", "program": "The DFT code and BoltzTraP2 26.3.1", "known_error": "In our tests against HSE06 with spin–orbit coupling, r²SCAN's mean masses were 8% off for the electrons of 12 semiconductors and 13% off for the holes of nine, which were mostly too light."}, "notes": ["A carrier's mass is the harmonic mean over directions.", "The distance to the next band is the least at one k-point, among the states within 0.1 eV of the edge.", "Spin–orbit coupling on its heavy atoms can change the masses markedly.", "Coordinates of k are in the reciprocal axes of the conventional cell."], "caution": "The crystal's structure or ground state is in some doubt; see the notes after the results.", "values": {"electron_mass_mₑ": 0.39, "electron_masses_by_direction_mₑ": {"along b": 0.26, "at 9° from a": 0.45, "at 9° from the normal to the ab plane": 0.57}, "electron_density_of_states_mass_mₑ": 0.4, "effective_density_of_conduction_states_at_300_K_per_cm3": 6.2e+18, "conduction_bottom_at": "zone-boundary point k = (0, 0, 0.5)", "distance_to_the_next_conduction_band_eV": 0.72, "hole_mass_mₑ": 1.8, "hole_masses_by_direction_mₑ": {"at 14° from a": 1.2, "along b": 1.7, "at 14° from the normal to the ab plane": 3.9}, "hole_density_of_states_mass_mₑ": 1.7, "effective_density_of_valence_states_at_300_K_per_cm3": 5.5e+19, "valence_top_at": "Γ", "distance_to_the_next_valence_band_eV": 0.74}, "structure": {"cell": {"a": 6.37, "b": 6.495, "c": 6.879, "beta": 108.59}, "sites": [["Cs", "2e", 0.4573, 0.25, 0.833], ["Rb", "2e", 0.8103, 0.25, 0.5076], ["Au", "2a", 0, 0, 0], ["As", "2e", 0.2205, 0.25, 0.2619]], "relaxed_in": "r²SCAN+rVV10", "starting_structure": "a calculated one from the Open Quantum Materials Database"}, "ground_state": {"method": "r²SCAN+rVV10", "program": "dft", "energy_above_hull_meV_per_atom": 1, "magnetic_order": "none"}, "notes_on_the_results": {"notes": ["The remaining notes are on the crystal's structure and ground state.", "At its size, the gap in r²SCAN+rVV10 is typically 20 to 40% too narrow, by our tests, and can be under half the real one."]}, "run_times": {"this_property": ["r²SCAN+rVV10 single point with band energies, 6 runs (8 atoms, 36 k-points): from 7 s (bands at 63 k-points) to 13 s (bands at 320 k-points) on 16 vCPUs (Intel Xeon), summing to 57 s.", "BoltzTraP2, band interpolation and Boltzmann transport (8 atoms, 3 bands, 739 irreducible k-points): 21 s on 4 vCPUs (AMD EPYC).", "Together these used 17 vCPU-minutes."]}}